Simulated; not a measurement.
{"formula": "Ca2Pd4Zn3", "space_group": "Cmce", "property": "optical response and colour of a metal", "method": {"name": "r²SCAN", "program": "dft", "known_error": "In our tests on 21 metals, its reflectance near 633 nm missed the measured one by 4 percentage points in the median, but by 19 to 28 in copper, TiN and AuAl₂, and in an earlier test by 38 in VN."}, "notes": ["The spectrum is that of independent particles, without local fields or spin–orbit coupling. The free electrons' damping isn't calculated, but taken as 0.1 eV. The transitions between bands are smeared by 0.1 eV, and their lifetimes, which would smooth peaks and dips, are left out.", "A reflectance is a flat surface's at normal incidence, and the colour is that of its mirror reflection in daylight. They and ε are means over polarisations. The film is free-standing and has that mean ε, and the sunlight is AM1.5G. The sphere is far smaller than the wavelength, and a value for a range is a mean over photon energy.", "The lowest plasmon is taken as the first energy at which ε₁ rises through zero with an ε₂ under 2, or under 5 if that zero is sharp. The strongest peak of energy loss can lie far higher. Over 8 eV ε₁ often grazes zero, so the plasmon can be many eV wide, and another zero could have counted. Its energy hasn't been tested against measurement."], "structure": {"cell": {"a": 5.62, "b": 15.168, "c": 7.463}, "sites": [["Ca", "8f", 0, 0.1075, 0.4131], ["Pd", "8e", 0.25, 0.4367, 0.25], ["Pd", "8f", 0, 0.1766, 0.0189], ["Zn", "4a", 0, 0, 0], ["Zn", "8e", 0.25, 0.2693, 0.25]], "relaxed_in": "r²SCAN", "starting_structure": "a calculated one from the Open Quantum Materials Database"}, "values": {"unscreened_plasma_energy_of_free_electrons_eV": 3.67, "least_unscreened_plasma_energy_over_polarisations_eV": 3.41, "polarisation_of_plasmon_and_onset": "along c", "lowest_plasmon_eV": 10.45, "interband_onset_eV": null, "reflectance_percent": {"450 nm": 51, "550 nm": 57, "633 nm": 63, "650 nm": 63}, "permittivity_at_633_nm": {"ε1": -8.5, "ε2": 14}, "interband_ε2": {"0.5 eV": 103, "0.75 eV": 67, "1 eV": 43, "1.25 eV": 29, "1.5 eV": 21, "2 eV": 13, "3 eV": 8.6, "5 eV": 4.6}, "plasmonic_quality_−ε1/ε2_at_633_nm": 0.63, "colour_CIELAB": {"L*": 81, "a*": 2, "b*": 6, "C*": 6}, "sunlight_absorbed_by_an_opaque_piece_percent": 35, "daylight_through_a_10_nm_film_percent": 34, "width_of_hyperbolic_range_eV": 0.0, "absorption_of_a_small_sphere_in_water_um2_per_um3": {"400 to 700 nm": 24, "700 to 1350 nm": 4.8}, "mean_interband_ε2_from_800_to_2500_nm": 49}, "ground_state": {"method": "r²SCAN", "program": "dft", "energy_above_hull_meV_per_atom": 5, "magnetic_order": "none"}, "notes_on_the_results": {"notes": ["The free electrons' plasma energy is 3.67 eV (3.4 along a, 3.8 along b and 3.8 along c). The plasmon is given for light polarised along c, where the crystal conducts best. That polarisation's ε₁ first rises through zero at 7.50 eV, but with an ε₂ of 2.4 that is too damped to count as a plasmon. With such a loss a zero counts only if its width is under a fifth of its energy, and this one's width is 7.27 eV. The lowest zero that is sharp, or has little loss, is the plasmon at 10.45 eV.", "For light polarised along c, the ε₂ of the transitions between bands is already over 1 at 0.3 eV, the lowest energy that is looked at, so no onset is given. A clear window, in which it stays under 1 just above the plasmon, is looked for only where the plasmon lies under 5 eV.", "At 633 nm, by axis, ε is −4.2 + 13i along a, −10 + 15i along b and −11 + 13i along c. Depending on the polarisation, it reflects 54% along a, 66% along b and 67% along c, a contrast of 13 points.", "The absorption of a small sphere of it in water has no strong, clear peak between 0.5 and 5 eV, but rises to 97 μm² per μm³ by 5 eV. The sphere's plasmon needs ε₁ near −3.5 and a small ε₂.", "From 7.50 eV to 7.72 eV, ε₁ is negative for one polarisation and positive for another, and that is the widest of several such stretches. But to count as hyperbolic it has to be larger in size than ε₂ in both, and no such range is 0.05 eV wide. Within that stretch it comes nearest at 7.65 eV, where ε is −0.13 + 2.4i along a, 0.12 + 2.3i along b and 0.04 + 2.4i along c."]}, "run_times": {"this_property": ["r²SCAN single point with independent-particle optics (18 atoms, 192 k-points, 96-point k-mesh for the optics, 284 bands, k·p interpolation between the k-points): 75 s on 16 vCPUs (AMD EPYC)."]}}